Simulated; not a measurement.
{"formula": "Zn2Mo3O8", "space_group": "P6_3mc", "property": "relaxed structure and ground state", "method": {"name": "BEEF-vdW", "program": "VASP 6.6.1", "in_general": "The crystal is relaxed with density functional theory in VASP, a plane-wave PAW code, using BEEF-vdW, a nonlocal van der Waals functional that was trained on molecules, solids and surfaces, with spin. DFT starts from a learned potential's guess (PET-MAD or PET-OMat) where that lies near the starting structure, and from the starting structure too where the guess goes far. A few collinear magnetic orders are tried wherever a moment survives, and the relaxation keeps the starting symmetry unless such an order lowers it. All this is at 0 K, for perfectly ordered crystals, without zero-point energy, spin–orbit coupling or a Hubbard U. VASP gives the energies, forces and stresses, and our own optimiser moves the atoms and the cell, with the stress corrected for the finite cutoff."}, "structure": {"cell": {"a": 5.833, "c": 10.102}, "sites": [["Zn", "2b", "1/3", "2/3", 0], ["Zn", "2b", "1/3", "2/3", 0.4328], ["Mo", "6c", 0.1451, 0.8549, 0.6988], ["O", "2a", 0, 0, 0.0587], ["O", "2b", "1/3", "2/3", 0.8042], ["O", "6c", 0.1657, 0.8343, 0.3145], ["O", "6c", 0.488, 0.512, 0.5849]], "relaxed_in": "BEEF-vdW", "starting_structure": "a measured one from the Crystallography Open Database", "before_relaxation": {"space_group": "P6_3mc", "cell": {"a": 5.784, "c": 9.9}, "sites": [["Zn", "2b", "1/3", "2/3", 0], ["Zn", "2b", "1/3", "2/3", 0.4353], ["Mo", "6c", 0.146, 0.854, 0.6986], ["O", "2a", 0, 0, 0.0567], ["O", "2b", "1/3", "2/3", 0.8034], ["O", "6c", 0.1672, 0.8328, 0.3152], ["O", "6c", 0.4884, 0.5116, 0.5823]]}}, "values": {"volume_Å3_per_atom": 11.45, "density_g_per_cm3": 6.1, "formation_energy_eV_per_atom": -1.78, "band_gap_eV": 1.7, "least_direct_gap_eV": 1.7, "magnetic_order": "none"}, "measured": ["Measured at an unlisted temperature: a = 5.784 Å and c = 9.900 Å (Abe et al., Journal of Solid State Chemistry, 2009; COD 1563740). The relaxed volume is 3.8% larger. In the measured cell, the relaxed fractional coordinates put every atom within 0.03 Å of its measured place."], "notes_on_the_results": {"notes": ["Relaxed Zn₂Mo₃O₈: space group P6_3mc, 26 atoms in the primitive cell, 11.45 Å³ per atom, 6.10 g/cm³", "Neighbours: Zn1 has 4 O (1 at 1.98 and 3 at 2.00 Å) [ZnO₄ tetrahedron, angles 103 to 115°]. Zn2 has 6 O (3 at 2.07 and 3 at 2.19 Å) [ZnO₆ octahedron, angles 76 to 96°]. Mo has 6 O at 1.96 to 2.18 Å and 2 Mo at 2.54 Å [MoO₆ octahedron, uneven bonds, angles 79 to 101°]. O1 has 3 Mo at 2.04 Å. O2 has 1 Zn at 1.98 Å and 3 Mo at 2.18 Å. O3 has 2 Mo at 1.96 Å and 1 Zn at 2.07 Å. O4 has 2 Zn at 2.00 and 2.19 Å and 2 Mo at 2.10 Å. The shortest Zn–Mo distance is 3.29 Å and Zn–Zn 3.44 Å.", "Formation energy: −1.780 eV per atom, from hcp Zn (space group P6_3/mmc), bcc Mo (space group Im-3m) and O₂ molecules.", "Magnetism: no moments survive from a start with parallel spins.", "Band gap (BEEF-vdW): 1.70 eV, direct, at a point near k = (0.4, 0, 0). The valence bands are as high at a point near k = (0.33, 0.19, 0), to within 0.01 eV. The conduction bands are as low at M, to within 0.01 eV. Here k is in the reciprocal axes of the conventional cell."]}, "run_times": {"this_calculation": ["The learned potential PET-MAD, first guess at the structure, which DFT may not use (26 atoms): 13 s on 4 vCPUs (AMD EPYC).", "VASP, BEEF-vdW single point, 2 runs (26 atoms): 91 s (75 k-points) and 1.8 min (32 k-points, spin-polarised, light settings) on 32 vCPUs.", "The learned potential PET-OMat, finite-difference Hessian to precondition DFT's relaxation (26 atoms): 13 s on 4 vCPUs (AMD EPYC).", "VASP, BEEF-vdW relaxation (26 atoms, 32 k-points, 5 steps): 4.5 min on 32 vCPUs (Intel Xeon).", "VASP, BEEF-vdW single point with band energies (26 atoms, 48 k-points, bands at 65 k-points): 7.9 min on 32 vCPUs (Intel Xeon).", "Together these used 8.4 vCPU-hours."]}}